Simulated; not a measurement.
{"property": "core-level binding energies and their shifts (XPS)", "surface": "hydroxylated monoclinic HfO₂(-111), with 2.3 terminal OH and 2.3 bridging OH per nm²", "species": "SiI4 (silicon tetraiodide), after a reaction on the surface. It is split into I3Si (bonded to the surface's Hf and O) and I (bonded to the surface's Hf). Within the adsorbate 1 I–Si bond opened. Within the slab 1 O–H bond opened and 1 O–H bond formed.", "structure_from": "r²SCAN+rVV10 in our DFT code relaxed it, after a search with a learned potential. That search was for the whole adsorbate and met this product on the way, so other products may lie lower, and the barrier to it wasn't calculated. In that functional it lies at -2.65 eV from the clean slab and the free adsorbate.", "series": ["Core levels of the products of the adsorption of the compounds SiX4 on hydroxylated monoclinic HfO₂(-111), with 2.3 terminal OH and 2.3 bridging OH per nm², changing the ligands", "Core levels of the products of the adsorption of the compounds MI4 on hydroxylated monoclinic HfO₂(-111), with 2.3 terminal OH and 2.3 bridging OH per nm², changing the central atom M", "Core levels of the products of the adsorption of SiI4 on hydroxylated crystalline oxides, changing the oxide", "Core levels of the products of the adsorption of SiI4 on the metals, nitrides and oxides that meet in selective deposition, changing the surface", "Core levels of the products of the adsorption of SiI4 on monoclinic HfO₂(-111), changing how the surface is ended"], "slab": "The slab was cut from the bulk crystal, with 3 trilayers, of which the lowest is held. Water was split on it, at places that were sought with the learned potential PET-MAD and ranked in r²SCAN+rVV10. Its back has the same ending, which is held too. Here its cell has 12 H, 78 O, 36 Hf, Si and 4 I in all, on 1.31 nm², which makes 0.76 of the added species per nm². A terminal OH can lean over to bridge two Hf at almost no change of energy, so an adsorbate can move it. On the like face of ZrO₂ every OH is bridging.", "definition": "A binding energy is the energy that takes one electron out of that atom's core shell, with the other electrons relaxed and the nuclei held, as in the main line of an X-ray photoelectron spectrum (XPS). It counts from the clean face's vacuum level, with the substrate's own lines held where they are on the clean face, as spectra are aligned in practice. A measured spectrum counts from the sample's Fermi level, and so lies several eV lower, so it's the distances between the lines here, the substrate's included, that compare with one. A shift is this line less the other, so that a positive one is a higher binding energy. Its initial-state part is the change in the depth of the shell's Kohn–Sham level without a hole, and its final-state part is the rest, which is negative where the hole is better screened. Satellites, multiplets and vibrations are left out.", "method": "Plane-wave PAW DFT in VASP 6.6.1, in r²SCAN, HSE06 and PBEsol, all on that one structure, with a cutoff of 450 eV, real-space projectors, Gaussian smearing of 0.05 eV, the Γ point, and the Coulomb kernel cut off across the vacuum. The PAW files are H, O, Hf_sv_GW, Si_GW and I. Each energy is the difference of two self-consistent total energies, with and without the hole (ΔSCF). The hole is spherical and has no spin, and the rest of the core is frozen. The runs have no spin. The electron leaves the slab. Our own classical correction turns the thin slab, with a hole in every cell, into a thick solid with one hole. It treats the hole as a charge in a layered dielectric (after Komsa and Pasquarello, Phys. Rev. Lett. 110, 095505, 2013), whose permittivity is the slab's own answer to a field in r²SCAN. With a hole the bands' fillings are held, with few or no empty bands, so VASP's warnings of too few bands and of their order are expected. The energy is minimised until a step gains under 3 meV, or for at most 16 steps (twice, if those still gain over 30), in PBEsol from the ground state's orbitals, and then in each other functional from the last one's. That aims at the state which grows out of the ground state, though where the hole pulls an empty level down, electrons can drift into it. Charges are Bader's, from critic2, and count the hole's own. They're only a rough guide to a shift, since a hole makes its atom's basin swell, and the border between two atoms of one element moves easily. So a species' gain of Bader electrons overstates what the hole draws from the slab, most of all where its atom is bonded to the surface. A bond here is a distance within about 0.4 Å of the sum of two covalent radii.", "scale": "The calculation gives only differences, so each functional is made to match one measured line of each element, which no shift depends on: Si 2p3/2 at 107.1 eV in SiH4 gas (our estimate from the 107.3 eV that Ozaki et al., 2016 give for Si 2p, which we take for the doublet's centre); I 3d5/2 at 627.56 eV in HI gas (as given by Beach, 1985); Hf 4f7/2 at 14.2 eV from the Fermi level in hafnium (as given by the X-Ray Data Booklet), with HSE06 made to match r²SCAN on HfCl4 gas instead; O 1s at 539.9 eV in H2O gas (as given by Ozaki et al., 2016). ", "known_errors": "Our lab check was on OH, water and small molecules on oxides, half of them on TiO₂. r²SCAN missed 14 measured shifts between two lines of one element in one sample by 0.30 eV on average, or 11% of their mean size (HSE06 by 0.31 eV and PBEsol by 0.29 eV), and by 1.1 at most, and had the right sign in 14 of the 14 of 0.2 eV or more. It missed 4 distances between lines of unlike elements by 0.34 eV on average, or 0.16% (HSE06 by 0.26 eV and PBEsol by 0.53 eV), and by 0.5 at most. That met our own marks. It had no case like this one, with such a species on this sort of substrate, so these values' errors may be larger. A transition metal's own line in a compound is less sure: r²SCAN missed 6 measured shifts of Ti, Cr, Fe and Co between gases by 0.45 eV on average, or 18% (HSE06 by 0.30 eV). The scale of Hf is set in a metallic crystal, and carries over to other materials less well. On such scales r²SCAN's binding energies of gases were off from measurements by -0.1 to +0.1 eV for Sn, -1.2 to -0.3 eV for Ti, -1.1 to -0.3 eV for Cr, +0.3 to +0.4 eV for Fe and +0.2 to +0.9 eV for Co (at most 0.3%), and no other element was tested. A distance between such a line and another element's has that error too, and shifts between like compounds should be surer. On the molecules by which we chose the PAW files, r²SCAN's shifts differed on average from those of all-electron PySCF, whose whole core relaxes, by 0.18 eV for Si (7%; 6 molecules; 0.11 eV in the final-state part alone), 0.05 eV for I (1%; 3 molecules; 0.32 eV in the final-state part alone), 0.04 eV for Hf (2%; 3 molecules; 0.25 eV in the final-state part alone) and 0.03 eV for O (2%; 8 molecules; 0.05 eV in the final-state part alone). In tests on a few insulators and semiconductors, a line moved by 0.03 eV on average and 0.16 at most with the holes twice as far apart, at the same coverage (21 holes, in PBEsol); by 0.03 eV on average and 0.10 at most with a thicker slab (9 holes, in PBEsol); by 0.01 eV on average and 0.08 at most with a finer k-mesh (15 holes, in PBEsol); by 0.03 eV on average and 0.13 at most with a cutoff of 600 eV and exact projectors (9 holes, in r²SCAN). Between our thin slabs of one compound, the distance of the substrate's own lines from each other varies by up to about 0.4 eV (0.7 in SrTiO₃). No shift of a surface species from a free molecule was checked against measurements, and such a one also has the error of the face's vacuum level. The lines are for this coverage, and include the field of the species in the other cells. In three PBEsol tests outside metals, a quarter of the coverage moved a line by 0.14 to 0.37 eV, or 14 to 27% of the species' change to the vacuum level. A line also depends on its structure: bonds 0.02 Å shorter moved one molecule's Hf 4f by 0.22 eV.", "substrate": {"about": "Its own lines are of a hole on one atom near the clean slab's middle, which is only 5 Å under its outermost atoms, moved by their initial-state shifts to the mean of that element's atoms there.", "binding_energy_eV": {"Hf 4f7/2": {"r²SCAN": 21.33, "HSE06": 21.31, "PBEsol": 20.97}, "O 1s": {"r²SCAN": 535.2, "HSE06": 535.2, "PBEsol": 535.35}}, "standard_deviation_of_those_atoms'_levels_in_r²SCAN_eV": {"Hf": 0.05, "O": 0.21}, "electronic_permittivity_in_the_slab's_middle_in_r²SCAN": 4.5, "change_of_the_vacuum_level_from_the_clean_face's_in_r²SCAN_eV": 0.19}, "lines": [{"line": "Si 2p3/2", "atom": "Si1", "which_is": "Si in I3Si, bonded to 3 I, and to O of the surface", "atoms_like_it_with_itself": 1, "bond_lengths_ang": {"I": [2.42, 2.46, 2.46], "surface O": [1.6]}, "height_over_the_clean_face's_outermost_heavy_atom_ang": 1.0, "binding_energy_eV": {"r²SCAN": 107.8, "HSE06": 107.94, "PBEsol": 107.64}, "shifts": [{"from": "free SiI4's Si bonded to 4 I", "eV": {"r²SCAN": -0.99, "HSE06": -0.97, "PBEsol": -1.07}, "initial-state_part_in_r²SCAN_eV": -0.27, "final-state_part_in_r²SCAN_eV": -0.72}], "in_r²SCAN": {"bader_charge_without_and_with_the_hole_e": [2.36, 1.22], "species'_gain_of_bader_electrons_with_the_hole": 0.3, "correction_for_the_hole's_images_already_included_eV": 2.72}}, {"line": "I 3d5/2", "atom": "I2", "which_is": "I, bonded to Hf of the surface", "atoms_like_it_with_itself": 1, "bond_lengths_ang": {"surface Hf": [3.07]}, "hydrogen_bonds": ["accepted from O, 2.32 Å from the H", "accepted from O, 2.67 Å from the H"], "height_over_the_clean_face's_outermost_heavy_atom_ang": 1.3, "binding_energy_eV": {"r²SCAN": 623.61, "HSE06": 623.62, "PBEsol": 623.71}, "shifts": [{"from": "free SiI4's I bonded to Si", "eV": {"r²SCAN": -2.91, "HSE06": -2.91, "PBEsol": -2.8}, "initial-state_part_in_r²SCAN_eV": -1.96, "final-state_part_in_r²SCAN_eV": -0.95}], "in_r²SCAN": {"bader_charge_without_and_with_the_hole_e": [-0.66, 0.07], "species'_gain_of_bader_electrons_with_the_hole": 0.23, "correction_for_the_hole's_images_already_included_eV": 2.66}}, {"line": "I 3d5/2", "atom": "I3", "which_is": "I in I3Si, bonded to Si, and to Hf of the surface", "atoms_like_it_with_itself": 1, "bond_lengths_ang": {"Si": [2.46], "surface Hf": [3.3]}, "height_over_the_clean_face's_outermost_heavy_atom_ang": 1.6, "binding_energy_eV": {"r²SCAN": 625.67, "HSE06": 625.71, "PBEsol": 625.64}, "shifts": [{"from": "free SiI4's I bonded to Si", "eV": {"r²SCAN": -0.85, "HSE06": -0.82, "PBEsol": -0.87}, "initial-state_part_in_r²SCAN_eV": 0.19, "final-state_part_in_r²SCAN_eV": -1.04}], "in_r²SCAN": {"bader_charge_without_and_with_the_hole_e": [-0.49, 0.09], "species'_gain_of_bader_electrons_with_the_hole": 0.19, "correction_for_the_hole's_images_already_included_eV": 2.72}}, {"line": "I 3d5/2", "atom": "I4", "which_is": "I in I3Si, bonded to Si", "atoms_like_it_with_itself": 2, "bond_lengths_ang": {"Si": [2.42]}, "height_over_the_clean_face's_outermost_heavy_atom_ang": 1.7, "binding_energy_eV": {"r²SCAN": 625.57, "HSE06": 625.6, "PBEsol": 625.53}, "shifts": [{"from": "free SiI4's I bonded to Si", "eV": {"r²SCAN": -0.94, "HSE06": -0.93, "PBEsol": -0.98}, "initial-state_part_in_r²SCAN_eV": -0.03, "final-state_part_in_r²SCAN_eV": -0.91}], "in_r²SCAN": {"bader_charge_without_and_with_the_hole_e": [-0.48, 0.12], "species'_gain_of_bader_electrons_with_the_hole": 0.15, "range_of_the_like_atoms'_initial-state_shifts_from_this_one_eV": [0.0, 0.18], "correction_for_the_hole's_images_already_included_eV": 2.76}}, {"line": "Hf 4f7/2", "atom": "Hf5", "which_is": "surface Hf bonded to 6 O, and to I of the species", "atoms_like_it_with_itself": 2, "bond_lengths_ang": {"O": [2.07, 2.09, 2.11, 2.12, 2.22, 2.29], "species I": [3.07]}, "height_over_the_clean_face's_outermost_heavy_atom_ang": -1.8, "binding_energy_eV": {"r²SCAN": 21.31, "HSE06": 21.3, "PBEsol": 20.95}, "shifts": [{"from": "the substrate's own line", "eV": {"r²SCAN": -0.02, "HSE06": -0.01, "PBEsol": -0.02}, "initial-state_part_in_r²SCAN_eV": 0.06, "final-state_part_in_r²SCAN_eV": -0.08}], "in_r²SCAN": {"bader_charge_without_and_with_the_hole_e": [2.62, 2.7], "range_of_the_like_atoms'_initial-state_shifts_from_this_one_eV": [0.0, 0.27], "correction_for_the_hole's_images_already_included_eV": 2.44}}, {"line": "O 1s", "atom": "O6", "which_is": "surface O bonded to 2 Hf, and to Si of the species", "atoms_like_it_with_itself": 1, "bond_lengths_ang": {"Hf": [2.2, 2.26], "species Si": [1.6]}, "height_over_the_clean_face's_outermost_heavy_atom_ang": -0.6, "binding_energy_eV": {"r²SCAN": 536.55, "HSE06": 536.54, "PBEsol": 536.59}, "shifts": [{"from": "the substrate's own line", "eV": {"r²SCAN": 1.35, "HSE06": 1.34, "PBEsol": 1.24}, "initial-state_part_in_r²SCAN_eV": 0.93, "final-state_part_in_r²SCAN_eV": 0.42}], "in_r²SCAN": {"bader_charge_without_and_with_the_hole_e": [-1.51, -0.9], "correction_for_the_hole's_images_already_included_eV": 2.59}}, {"line": "O 1s", "atom": "O7", "which_is": "surface O bonded to 2 H and Hf", "atoms_like_it_with_itself": 1, "bond_lengths_ang": {"H": [0.97, 1.0], "Hf": [2.24]}, "hydrogen_bonds": ["donated to I, 2.32 Å from the H", "donated to I, 2.75 Å from the H"], "height_over_the_clean_face's_outermost_heavy_atom_ang": 0.1, "binding_energy_eV": {"r²SCAN": 538.42, "HSE06": 538.44, "PBEsol": 538.29}, "shifts": [{"from": "the substrate's own line", "eV": {"r²SCAN": 3.22, "HSE06": 3.24, "PBEsol": 2.94}, "initial-state_part_in_r²SCAN_eV": 1.85, "final-state_part_in_r²SCAN_eV": 1.37}], "in_r²SCAN": {"bader_charge_without_and_with_the_hole_e": [-1.33, -0.92], "correction_for_the_hole's_images_already_included_eV": 2.58}}], "agreement_of_the_functionals": {"shifts_whose_sign_they_agree_on": 6, "shifts_whose_sign_they_disagree_on": 0, "other_shifts_within_0.1_eV_of_zero_in_one_or_more": 1, "their_mean_span": "0.10 eV, or 7% of the shifts' mean size"}, "clean_face's_top_atoms'_binding_energies_in_r²SCAN_eV": ["O bonded to H and Hf, 0.0 Å deep: 535.96", "Hf bonded to 7 O, 1.9 Å deep: 21.28", "Hf bonded to 7 O, 2.2 Å deep: 21.59", "O bonded to H and 2 Hf, 0.6 Å deep: 536.22", "O bonded to 3 Hf, 1.3 Å deep: 534.75", "O bonded to 3 Hf, 1.2 Å deep: 535.15", "Hf bonded to 6 O, 1.9 Å deep: 21.52", "O bonded to 4 Hf, 2.8 Å deep: 535.51", "O bonded to 3 Hf, 2.0 Å deep: 534.75", "O bonded to 3 Hf, 1.7 Å deep: 535.11", "O bonded to 3 Hf, 3.2 Å deep: 535.19"], "structure": {"about": "In Å, with z along the outward normal. The atoms with lines are numbered, and the rest of the species and the slab's nearest atoms follow.", "cell_ang": [[11.87, 0.0, 0.0], [-4.945, 11.033, 0.0], [0.0, 0.0, 23.0]], "atoms": ["Si1 0.00 0.00 0.00", "I2 -1.14 4.90 0.23", "I3 -2.12 1.10 0.60", "I4 -0.09 -2.31 0.71", "Hf5 -1.49 4.56 -2.81", "O6 0.09 0.20 -1.59", "O7 1.82 4.01 -0.96", "I 1.90 1.07 1.12", "H 2.21 3.38 -0.34", "H 0.99 4.37 -0.53", "O -1.44 4.21 -4.85", "O 0.52 5.12 -3.00", "O -2.73 2.94 -2.27", "O -1.91 6.61 -2.50", "Hf 1.13 -0.69 -3.30", "O -0.27 2.71 -2.68", "Hf 1.64 3.29 -3.07", "Hf -1.66 1.13 -2.67", "O -3.56 4.96 -3.67", "O 3.63 2.84 -2.37", "O -0.60 0.28 -4.15", "H -3.40 6.07 -0.57", "O -0.11 -2.27 -2.82", "O -2.54 -0.80 -2.38", "O 2.89 -0.71 -2.19", "O 2.04 1.29 -3.68", "H -4.11 -1.04 -0.47", "O 2.88 4.86 -3.87", "O -4.20 6.21 -1.10", "Hf 4.64 4.80 -2.70", "O 3.56 6.67 -2.20", "Hf -3.19 5.08 -5.74"]}, "run_times": ["the ground state of a slab in VASP, in PBEsol and then r²SCAN and then HSE06, with its answer to a field (131 atoms): 3,184 s on 16 vCPUs (AMD EPYC).", "a core hole of a slab in VASP, in PBEsol and then r²SCAN and then HSE06, 7 runs (131 atoms): 1,783 to 3,604 s each on 16 vCPUs (AMD EPYC, Intel Xeon)."]}